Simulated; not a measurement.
{"formula": "BaCuZn2F8", "space_group": "P-1", "property": "effective masses", "method": {"name": "r²SCAN without spin–orbit coupling or phonons, as the bare bands' conductivity masses, averaged over each edge's carriers at 300 K", "program": "The DFT code and BoltzTraP2 26.3.1"}, "notes": ["A carrier's mass is the harmonic mean over directions.", "The distance to the next band is the least at one k-point, among the states within 0.1 eV of the edge.", "A density-of-states mass is that of one band with both spins which would hold as many carriers.", "The moments are held in their order, which a real crystal may have lost at 300 K. Another order, even of nearly the same energy, can halve or double a heavy mass.", "Values are capped at 50 mₑ. A heavier mass is only rough, and the interpolation's noise can make it far too light.", "Coordinates of k are in the reciprocal axes of the conventional cell.", "The remaining notes are on the crystal's structure and ground state.", "r²SCAN can choose the wrong magnetic order, or give one to a crystal that really has none."], "caution": "Some of these results are doubtful; see the notes after them.", "structure": {"cell": {"a": 4.589, "b": 5.078, "c": 7.572, "alpha": 85, "beta": 90.75, "gamma": 83.06}, "sites": [["Ba", "1a", 0, 0, 0], ["Cu", "1b", 0, 0, 0.5], ["Zn", "2i", 0.4651, 0.4556, 0.6868], ["F", "2i", 0.1333, 0.772, 0.324], ["F", "2i", 0.1554, 0.7554, 0.71], ["F", "2i", 0.3542, 0.2827, 0.4782], ["F", "2i", 0.4368, 0.2729, 0.9164]], "relaxed_in": "r²SCAN", "starting_structure": "a calculated one from the Alexandria database"}, "values": {"electron_mass_mₑ": 38, "electron_masses_by_direction_mₑ": {"at 10° from the normal to the ac plane": 22, "at 5° from the normal to the ab plane": 42, "at 3° from a": "over 50"}, "electron_density_of_states_mass_mₑ": 13, "effective_density_of_conduction_states_at_300_K_per_cm3": 1.2e+21, "conduction_bottom_at": "zone-boundary point k = (0, 0.5, 0)", "distance_to_the_next_conduction_band_of_its_spin_eV": 2.07, "distance_to_the_conduction_bottom_of_the_other_spin_eV": 2.09, "hole_mass_mₑ": 6.6, "hole_masses_by_direction_mₑ": {"along [110]": 2.2, "at 14° from [1−10]": "over 50", "at 9° from c": "over 50"}, "hole_density_of_states_mass_mₑ": 12, "effective_density_of_valence_states_at_300_K_per_cm3": 1e+21, "valence_top_at": "near k = (0.19, 0.26, −0.38)", "distance_to_the_next_valence_band_of_its_spin_eV": 0.78, "distance_to_the_valence_top_of_the_other_spin_eV": 0.7}, "ground_state": {"method": "r²SCAN", "program": "dft", "energy_above_hull_meV_per_atom": 102, "magnetic_order": "ferromagnetic", "kind_of_order_is_decided_in_this_method": false}, "notes_on_the_results": {"notes": ["Electrons, whose edge lies at the zone-boundary point k = (0, 0.5, 0): 21.7 mₑ at 10° from the normal to the ac plane, 42.1 at 5° from the normal to the ab plane and 120 at 3° from a, with a harmonic mean of 38.3. Their density-of-states mass, that of one band with both spins which would hold as many carriers as all their valleys do, is 13.1 mₑ. At the edge's own wavevector, the next band of its spin lies 3.84 eV higher. Among the states within 0.1 eV of the edge, that vertical distance falls to about 2.07 eV. The other spin's edge lies about 2.09 eV higher.", "The valence band comes within 0.02 eV of its top at the zone-boundary point k = (0, 0.5, 0) too.", "Holes, whose edge lies at a point near k = (0.19, 0.26, −0.38): 2.25 mₑ along [110], 140 at 14° from [1−10] and 300 at 9° from c, with a harmonic mean of 6.60. Their band comes within 0.02 eV of that edge at the zone-boundary point k = (0, 0.5, 0), where the gap counts as direct. Their density-of-states mass, that of one band with both spins which would hold as many carriers as all their valleys do, is 11.6 mₑ. At the edge's own wavevector, the next band of its spin lies 0.90 eV lower. Among the states within 0.1 eV of the edge, that vertical distance falls to about 0.78 eV. The other spin's edge lies about 0.70 eV lower.", "The gap of these bands, 1.41 eV, is well under HSE06's, 4.74, but HSE06 can overstate the gaps of such compounds, so either may be the nearer.", "The remaining notes are on the crystal's structure and ground state.", "The magnetic order is undecided, since the lowest states are too close to rank with confidence.", "Without a U, the gap in r²SCAN of a compound with moments on an open d shell can be several times too narrow."], "on_the_method": {"known_error": "We have no test on magnets or on bands as narrow as its electrons' and holes', whose masses depend strongly on the functional, and whose real carriers often hop as small polarons."}}, "run_times": {"this_property": ["r²SCAN single point with band energies, 5 runs (12 atoms, 256 k-points, spin-polarised): from 20 s (bands at 1 k-point) to 41 s (bands at 320 k-points) on 16 vCPUs (AMD EPYC), summing to 2.7 min.", "BoltzTraP2, band interpolation and Boltzmann transport (12 atoms, 2 bands, 415 irreducible k-points): 3 s on 4 vCPUs (Intel Xeon).", "Together these used 43 vCPU-minutes."]}}